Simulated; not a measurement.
{"formula": "Ba3SrMg2Te2O12", "space_group": "R3m", "property": "electric field gradients and quadrupole couplings", "method": {"name": "r²SCAN", "program": "dft", "known_error": "In our tests on 74 crystals, 83 quadrupole couplings of various elements lay typically 10% from the measured ones, and within 25% four times in five, though small ones can be far off."}, "notes": ["The gradients are for atoms at rest. Vzz is the tensor's principal value of largest size. A coupling is the size of eQVzz/h, for the isotope's tabulated quadrupole moment Q (Stone, IAEA, INDC(NDS)-0833, 2021). A site's number counts its element's sites in the structure's order.", "Spin–orbit coupling is left out, which can move the gradients at and beside Te. In our tests it moved some heavy elements' by next to nothing, and Bi's in Bi₂Se₃ by over half.", "The remaining notes are on the crystal's structure and ground state.", "The gap in r²SCAN is typically 20 to 30% too narrow, by our tests."], "structure": {"cell": {"a": 5.719, "c": 27.992}, "sites": [["Ba", "3a", 0, 0, 0], ["Ba", "3a", 0, 0, 0.2495], ["Ba", "3a", 0, 0, 0.4992], ["Sr", "3a", 0, 0, 0.7498], ["Mg", "3a", 0, 0, 0.1242], ["Mg", "3a", 0, 0, 0.6251], ["Te", "3a", 0, 0, 0.3753], ["Te", "3a", 0, 0, 0.8739], ["O", "9b", 0.1579, 0.8421, 0.8335], ["O", "9b", 0.1608, 0.8392, 0.336], ["O", "9b", 0.1739, 0.8261, 0.0815], ["O", "9b", 0.1741, 0.8259, 0.5807]], "relaxed_in": "r²SCAN", "starting_structure": "a calculated one from the Materials Project"}, "values": {"sites": {"Ba1": {"Vzz_1e21_V_per_m2": 0.24, "asymmetry": 0.0, "isotope": "137Ba", "quadrupole_coupling_size_MHz": 1.38, "highest_NQR_line_MHz": 0.689}, "Ba2": {"Vzz_1e21_V_per_m2": 2.16, "asymmetry": 0.0, "isotope": "137Ba", "quadrupole_coupling_size_MHz": 12.3, "highest_NQR_line_MHz": 6.16}, "Ba3": {"Vzz_1e21_V_per_m2": -0.42, "asymmetry": 0.0, "isotope": "137Ba", "quadrupole_coupling_size_MHz": 2.4, "highest_NQR_line_MHz": 1.2}, "Sr": {"Vzz_1e21_V_per_m2": -1.06, "asymmetry": 0.0, "isotope": "87Sr", "quadrupole_coupling_size_MHz": 7.85, "highest_NQR_line_MHz": 1.31}, "Mg1": {"Vzz_1e21_V_per_m2": 0.112, "asymmetry": 0.0, "Vzz_axis": "along c", "isotope": "25Mg", "quadrupole_coupling_size_MHz": 0.537, "highest_NQR_line_MHz": 0.161}, "Mg2": {"Vzz_1e21_V_per_m2": -0.092, "asymmetry": 0.0, "Vzz_axis": "along c", "isotope": "25Mg", "quadrupole_coupling_size_MHz": 0.442, "highest_NQR_line_MHz": 0.133}, "Te1": {"Vzz_1e21_V_per_m2": 0.05, "asymmetry": 0.0}, "Te2": {"Vzz_1e21_V_per_m2": 0.0}, "O1": {"Vzz_1e21_V_per_m2": 11.2, "asymmetry": 0.07, "isotope": "17O", "quadrupole_coupling_size_MHz": 6.91, "highest_NQR_line_MHz": 2.07}, "O2": {"Vzz_1e21_V_per_m2": 11.2, "asymmetry": 0.07, "isotope": "17O", "quadrupole_coupling_size_MHz": 6.92, "highest_NQR_line_MHz": 2.07}, "O3": {"Vzz_1e21_V_per_m2": 11.0, "asymmetry": 0.11, "isotope": "17O", "quadrupole_coupling_size_MHz": 6.79, "highest_NQR_line_MHz": 2.03}, "O4": {"Vzz_1e21_V_per_m2": 11.4, "asymmetry": 0.02, "isotope": "17O", "quadrupole_coupling_size_MHz": 7.06, "highest_NQR_line_MHz": 2.12}}}, "ground_state": {"method": "r²SCAN", "program": "dft", "energy_above_hull_meV_per_atom": 5, "magnetic_order": "none"}, "notes_on_the_results": {"notes": ["At Te2, Vzz is under 0.005 in size, and is counted as zero."]}, "run_times": {"this_property": ["r²SCAN single point with electric field gradients (20 atoms, 196 k-points): 24 s on 4 vCPUs (AMD EPYC)."]}}